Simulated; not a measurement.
{"formula": "La4P3F", "space_group": "Cmmm", "property": "orbital make-up of the electronic states", "method": {"name": "r²SCAN+rVV10, with Löwdin's projections of the states", "program": "our DFT code", "known_error": "In our tests on 61 crystals, our DFT code and VASP agreed within 0.05 eV on a centre and 1 point on a share nine times in ten, but another choice of orbitals often changes a share by 10 to 60% of itself, and typically moves a centre by 0.1 eV, or by 0.3 for an early metal's d and 0.7 for a metal's p."}, "notes": ["Our DFT code projects the states on free atoms' orbitals, made orthogonal by Löwdin's method, and our own script averages over energy, so counts and shares are approximate.", "A shell's centre is the mean energy of the middle 80% of its filled states, over all its element's atoms, and its marks are the means around their 10% and 90% points. Its count includes its share of the bonds, so a formally empty shell has one too.", "What a shell has below the lowest energy that is counted, as in the 2s bands of N, O and F, is left out, so its count can be short.", "Energies are from the Fermi level, and states are counted down to −12 eV. A shell may have gaps between its marks, so its centre is a mean and needn't be a level. Weight in a distant band can pull a mark far out, and the centre too.", "Densities of states are of both spins, and are converged to about 5%, except beside narrow peaks and in dips. Those at the Fermi level are averaged over about 0.1 eV, so beside a steep edge they take in its tail.", "The rest of the states lies in shells that aren't named, such as most elements' outer s, or in no orbital, as between the atoms. Most metals' empty p shells aren't projected on, so their neighbours' counts and shares take in part of that weight.", "The d shell of La is wide enough to take in part of the neighbours' states, so its weight in the filled states and at the Fermi level can be too high.", "The f shell of La is empty in the free atom, so its count is mixed in from other states, and its weight in the filled states and at the Fermi level depends much on the projection."], "values": {"filled_shells": {"La 5d": {"electrons_per_atom": 2.0, "centre_eV": -2.8, "lower_mark_eV": -8.4, "upper_mark_eV": -0.4}, "La 4f": {"electrons_per_atom": 0.2, "centre_eV": -2.1, "lower_mark_eV": -5.9, "upper_mark_eV": -0.3}, "P 3p": {"electrons_per_atom": 3.7, "centre_eV": -2.61, "lower_mark_eV": -3.5, "upper_mark_eV": -1.9}, "F 2p": {"electrons_per_atom": 5.6, "centre_eV": -7.13, "lower_mark_eV": -7.2, "upper_mark_eV": -7.1}}, "states_at_the_fermi_level_per_eV_per_atom": 0.39, "mean_states_per_eV_per_atom_in_ranges_from_the_fermi_level": {"−1.5 to 0 eV": 0.18, "−0.3 to 0 eV": 0.39, "0 to 0.3 eV": 0.39, "0 to 1.5 eV": 0.66}, "shares_at_the_fermi_level_percent": {"La 5d": 77, "La 4f": 10, "P 3p": 7, "F 2p": 1, "the rest": 5}, "states_at_the_fermi_level_per_eV_per_atom_of_its_element": {"La 5d": 0.61, "La 4f": 0.079, "P 3p": 0.071, "F 2p": 0.033}}, "structure": {"cell": {"a": 8.309, "b": 11.709, "c": 4.192}, "sites": [["La", "4g", 0.2546, 0, 0], ["La", "4j", 0, 0.2477, 0.5], ["P", "2c", 0.5, 0, 0.5], ["P", "4e", 0.25, 0.25, 0], ["F", "2d", 0, 0, 0.5]], "relaxed_in": "r²SCAN+rVV10", "starting_structure": "a calculated one from the Alexandria database"}, "ground_state": {"method": "r²SCAN+rVV10", "program": "our DFT code", "energy_above_hull_meV_per_atom": 44, "magnetic_order": "none"}, "notes_on_the_results": {"notes": ["Within 1.5 eV of the Fermi level the density of states, per eV and atom and averaged over about 0.1 eV, is highest (1.29) at the upper end of that range. Within 1.5 eV of the Fermi level it is lowest (0.022) at −1.20 eV."]}, "run_times": {"this_property": ["Our DFT code, r²SCAN+rVV10 single point with density of states (8 atoms, 324 k-points, 1,600-point k-mesh for the density of states): 25 s on 16 vCPUs (AMD EPYC)."]}}